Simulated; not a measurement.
{"formula": "ScHf3Sn2C2", "space_group": "P3m1", "property": "optical response and colour of a metal", "method": {"name": "r²SCAN", "program": "dft", "known_error": "In our tests on 21 metals, its reflectance near 633 nm missed the measured one by 4 percentage points in the median, but by 19 to 28 in copper, TiN and AuAl₂, and in an earlier test by 38 in VN."}, "notes": ["The spectrum is that of independent particles, without local fields or spin–orbit coupling. The free electrons' damping isn't calculated, but taken as 0.1 eV. The transitions between bands are smeared by 0.1 eV, and their lifetimes, which would smooth peaks and dips, are left out.", "A reflectance is a flat surface's at normal incidence, and the colour is that of its mirror reflection in daylight. They and ε are means over polarisations. The film is free-standing and has that mean ε, and the sunlight is AM1.5G. The sphere is far smaller than the wavelength, and a value for a range is a mean over photon energy.", "The lowest plasmon is taken as the first energy at which ε₁ rises through zero with an ε₂ under 2, or under 5 if that zero is sharp. The strongest peak of energy loss can lie far higher. Over 8 eV ε₁ often grazes zero, so the plasmon can be many eV wide, and another zero could have counted. Its energy hasn't been tested against measurement."], "structure": {"cell": {"a": 3.343, "c": 14.49}, "sites": [["Sc", "1a", 0, 0, 0], ["Hf", "1a", 0, 0, 0.3346], ["Hf", "1b", "1/3", "2/3", 0.5022], ["Hf", "1b", "1/3", "2/3", 0.8324], ["Sn", "1a", 0, 0, 0.6676], ["Sn", "1b", "1/3", "2/3", 0.1687], ["C", "1c", "2/3", "1/3", 0.4183], ["C", "1c", "2/3", "1/3", 0.9133]], "relaxed_in": "r²SCAN", "starting_structure": "a calculated one from the Open Quantum Materials Database"}, "values": {"unscreened_plasma_energy_of_free_electrons_eV": 4.51, "least_unscreened_plasma_energy_over_polarisations_eV": 2.82, "polarisation_of_plasmon_and_onset": "across c", "lowest_plasmon_eV": 17.01, "interband_onset_eV": null, "reflectance_percent": {"450 nm": 50, "550 nm": 49, "633 nm": 48, "650 nm": 48}, "permittivity_at_633_nm": {"ε1": 3.7, "ε2": 16}, "interband_ε2": {"0.5 eV": 39, "0.75 eV": 32, "1 eV": 26, "1.25 eV": 21, "1.5 eV": 17, "2 eV": 16, "3 eV": 13, "5 eV": 11}, "colour_CIELAB": {"L*": 76, "a*": -2, "b*": -1, "C*": 2}, "sunlight_absorbed_by_an_opaque_piece_percent": 46, "daylight_through_a_10_nm_film_percent": 27, "width_of_hyperbolic_range_eV": 0.0, "absorption_of_a_small_sphere_in_water_um2_per_um3": {"400 to 700 nm": 14, "700 to 1350 nm": 6.4}, "mean_interband_ε2_from_800_to_2500_nm": 26}, "ground_state": {"method": "r²SCAN", "program": "dft", "energy_above_hull_meV_per_atom": 46, "magnetic_order": "none"}, "notes_on_the_results": {"notes": ["The free electrons' plasma energy is 4.51 eV (5.1 across c and 2.8 along c). The plasmon is given for light polarised across c, where the crystal conducts best. That polarisation's ε₁ first rises through zero at 2.04 eV, but with an ε₂ of 19 that is too damped to count as a plasmon. The lowest zero that is sharp, or has little loss, is the plasmon at 17.01 eV.", "For light polarised across c, the ε₂ of the transitions between bands is already over 1 at 0.3 eV, the lowest energy that is looked at, so no onset is given. A clear window, in which it stays under 1 just above the plasmon, is looked for only where the plasmon lies under 5 eV.", "At 633 nm, by axis, ε is −0.20 + 19i across c and 12 + 9.8i along c. Depending on the polarisation, it reflects 53% across c and 38% along c, a contrast of 15 points.", "The absorption of a small sphere of it in water has no strong, clear peak between 0.5 and 5 eV, but rises to 51 μm² per μm³ by 5 eV. The sphere's plasmon needs ε₁ near −3.5 and a small ε₂.", "From 3.65 eV to 5.00 eV, ε₁ is negative for one polarisation and positive for another, and that is the widest of several such stretches. But to count as hyperbolic it has to be larger in size than ε₂ in both, and no such range is 0.05 eV wide. Within that stretch it comes nearest at 4.64 eV, where ε is −1.9 + 8.8i across c and 5.9 + 16i along c."]}, "run_times": {"this_property": ["r²SCAN single point with independent-particle optics (8 atoms, 441 k-points, 126 bands, k·p interpolation between the k-points): 69 s on 4 vCPUs (AMD EPYC)."]}}